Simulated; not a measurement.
{"material": "amorphous SiO₂/largely crystalline HfO₂ with an oxide layer of 75% V and 25% Sc", "family": "dipole layers between amorphous silica and largely crystalline hafnia", "design": {"dopant": "V", "codopant": "Sc", "share": 25}, "added_cations_1e14_per_cm2": {"Sc": 1.81, "V": 5.44}, "method": "Learned potentials made this structure. NEP89 quenched the two films, and PET-MAD relaxed them, and then, with every mass set to 25 u, melted the middle of the stack at 5000 K, held it at 3200 K for 4.5 ps, cooled it to 1400 K in 9 ps and then to 100 K, and relaxed it. r²SCAN at 500 eV (PAW, Γ point, dipole correction) then relaxed it for up to 12 steps, towards 0.12 eV/Å. Atoms tagged 0 stayed where the potentials put them, and those tagged 2 moved as one body. The undoped stacks' and crystalline oxides' values were calculated beforehand in the DFT code, with the same PAW files. A threshold shift is the vacuum step of a blank, which is the same stack with a layer of HfO₂, less this stack's.", "check_against_measurements": "This method missed its check: for six elements, differences between mean shifts were 0.32 V off, where 0.25 was allowed and predicting no change gives 0.44. That supports a large change's direction, and not its size. The other quantities are unchecked. Measured with Sc alone, in other stacks: −0.05 V for a whole film of its oxide, with fixed charge taken out (Adachi et al., ECS Transactions 11(4), 157, 2007). No measured shift was compared for V.", "limits": "There is no silicon channel, gate metal or fixed charge, and the layer was put at the interface by hand. The potentials have no explicit long-range electrostatics. PET-MAD's energies favour large dipoles more than r²SCAN's do, so it probably exaggerates differences between layers. The slab's free faces can set its gap. The melt's height is fixed by an assumed volume for each oxide, which the added thickness mostly repeats.", "note": "This is one small glass. Its step scatters from glass to glass by 0.6 to 1.2 V, depending on the layer, so only the mean of many is a prediction. A state's shares are as the DFT code divides it among the atoms, and another division would give other shares.", "zero_of_the_shifts": "The blank only adds HfO₂ to HfO₂, which should shift nothing, yet its vacuum step lies 0.26 ± 0.05 V from that of the stack with no layer, for an unknown cause. So the zero of these shifts is unsure by about that much, and those from the blank were mostly more negative than the measured ones. This layer's mean shift is negative from the blank and positive from the stack with no layer, so the calculation doesn't show which way it moves a threshold.", "threshold_shift_of_all_cells_V": {"mean": -0.127, "standard_error": 0.072, "cells": 121, "mean_from_the_stack_with_no_layer": 0.141}, "r2SCAN": {"vacuum_step_hafnia_less_silica_eV": -1.334, "slab_gap_eV": 2.609, "highest_filled_state_shares": {"O": 0.95, "Si": 0.0, "Hf": 0.05, "V": 0.0, "Sc": 0.0}, "lowest_empty_state_shares": {"O": 0.27, "Si": 0.01, "Hf": 0.02, "V": 0.7, "Sc": 0.0}, "threshold_shift_V": -0.346, "largest_force_left_eV_per_angstrom": 0.115, "dopants": {"Sc": {"effective_coordination_number": 5.34, "oxygen_bond_angstrom": 2.058, "share_of_its_oxygens_on_Si": 0.09, "share_of_its_oxygens_on_Hf": 0.82}, "V": {"effective_coordination_number": 3.83, "oxygen_bond_angstrom": 1.707, "share_of_its_oxygens_on_Si": 0.17, "share_of_its_oxygens_on_Hf": 0.7}}, "Si_O_Si_bridges": 45, "oxygens_on_one_Si": 6, "O_O_bonds": 0}, "structure_from_the_learned_potentials": {"cell_angstrom": [10.5, 10.5, 30.0], "elements": "O O Si O O Si O Si Si O O O Si O O O O O O O O O O Si O O O O O Si Si O Si Si O O O O Si O O O O Si Si O Si Si Si O O Si Si O Si O O O Si O O O Si O Si O O Si O O O Si O O Hf O O O Hf O Hf O O O O O O Hf O O Hf O O O O O Hf O Hf O Hf O Hf O Hf Hf O Hf Hf Hf O Hf O O Hf O O Hf O Hf O Hf O O O O O O O O Hf Hf O Hf O O O O Hf O Hf O O O V O O V O O O O O O O Sc V V Sc O O V O O O O V O O O", "tags": "10111001000001111011110001100110010111100010001010000010110100100001101012122121121112211211112112221122221222212121212211221221111211122221121211111111111111111111111111", "positions_angstrom": [[6.585, 7.156, 11.25], [4.267, 9.809, 8.891], [1.97, 0.965, 11.946], [0.047, 3.381, 13.745], [0.53, 1.704, 11.768], [1.011, 0.326, 6.844], [6.202, 9.382, 6.971], [7.533, 0.224, 12.317], [4.406, 6.244, 7.313], [1.91, 1.123, 5.742], [3.037, 5.492, 7.703], [6.726, 3.792, 5.283], [10.164, 8.204, 6.731], [1.147, 6.42, 9.984], [8.66, 0.537, 13.41], [2.039, 9.948, 12.569], [8.77, 3.225, 11.67], [7.624, 4.59, 7.701], [2.367, 8.796, 10.318], [6.353, 7.884, 13.745], [2.767, 1.841, 13.084], [2.658, 0.864, 10.465], [8.337, 10.475, 7.961], [10.288, 6.881, 9.273], [7.386, 8.302, 9.01], [1.792, 3.865, 9.382], [7.905, 9.396, 11.425], [5.408, 3.419, 7.565], [9.9, 5.67, 8.267], [2.757, 8.644, 11.892], [5.506, 7.422, 12.423], [10.489, 1.35, 7.549], [3.357, 1.663, 6.269], [1.605, 4.972, 10.513], [8.288, 2.269, 6.63], [0.496, 4.413, 11.508], [3.025, 5.15, 11.246], [10.076, 0.418, 16.865], [7.781, 8.034, 10.552], [9.252, 4.658, 5.779], [2.946, 2.609, 7.55], [0.332, 9.541, 6.118], [4.397, 8.566, 12.013], [2.288, 4.052, 7.879], [7.985, 3.82, 6.311], [8.599, 2.178, 9.265], [7.747, 2.655, 10.546], [4.647, 9.438, 7.35], [2.766, 10.098, 9.426], [0.233, 6.815, 6.096], [1.908, 10.267, 8.068], [6.268, 4.406, 8.554], [8.918, 1.454, 7.868], [4.84, 5.424, 5.947], [1.119, 4.296, 14.569], [10.433, 8.205, 8.345], [2.252, 7.282, 12.605], [6.634, 3.743, 10.001], [7.622, 9.087, 7.625], [9.174, 7.185, 10.437], [4.16, 0.255, 6.497], [5.475, 5.844, 8.521], [10.301, 3.118, 12.167], [4.175, 7.852, 7.103], [10.364, 5.351, 6.735], [8.543, 8.26, 6.572], [1.026, 4.237, 6.878], [3.085, 5.872, 12.687], [4.663, 6.13, 12.917], [4.233, 2.712, 5.353], [7.071, 1.378, 11.259], [5.255, 3.833, 5.968], [0.326, 5.456, 15.303], [6.679, 0.783, 24.656], [1.808, 2.393, 20.502], [6.682, 4.283, 24.666], [1.428, 0.781, 24.657], [0.734, 1.882, 18.788], [2.724, 9.524, 24.288], [0.175, 3.901, 20.946], [6.442, 6.071, 20.557], [9.45, 2.531, 22.897], [5.588, 0.854, 21.064], [0.252, 0.769, 21.035], [7.087, 2.138, 16.367], [9.121, 7.783, 24.709], [6.728, 6.03, 22.705], [9.53, 0.708, 19.405], [2.979, 9.899, 18.523], [6.724, 9.533, 22.699], [4.32, 4.076, 19.01], [8.536, 9.478, 19.114], [1.627, 6.889, 19.397], [5.683, 7.816, 21.174], [6.728, 2.54, 22.703], [2.35, 0.603, 15.74], [2.802, 6.22, 20.906], [1.476, 6.027, 22.705], [2.726, 2.527, 24.291], [6.68, 7.784, 24.658], [9.732, 7.781, 19.241], [0.519, 9.625, 18.934], [7.976, 9.53, 24.283], [4.196, 9.526, 22.897], [0.062, 0.781, 23.183], [7.977, 2.529, 24.287], [5.63, 9.478, 19.046], [7.976, 6.03, 24.29], [2.725, 6.025, 24.292], [0.061, 7.78, 23.184], [3.87, 7.777, 24.715], [1.417, 0.473, 17.566], [3.874, 4.276, 24.717], [8.014, 4.467, 20.943], [5.31, 7.778, 23.187], [0.133, 8.062, 21.041], [4.199, 6.028, 22.904], [1.773, 9.464, 20.626], [1.428, 7.777, 24.66], [0.065, 4.28, 23.187], [5.536, 4.112, 20.964], [6.968, 9.344, 20.516], [9.121, 0.778, 24.708], [9.448, 9.531, 22.892], [4.998, 3.894, 17.082], [3.869, 0.772, 24.71], [1.479, 2.537, 22.704], [2.842, 0.695, 20.843], [8.32, 7.39, 17.52], [2.791, 4.186, 20.599], [4.543, 9.105, 17.359], [5.315, 4.28, 23.191], [9.644, 5.578, 19.056], [6.92, 2.448, 20.612], [5.671, 7.405, 16.961], [4.201, 2.53, 22.904], [1.474, 9.528, 22.701], [9.124, 4.278, 24.711], [5.31, 0.778, 23.185], [5.79, 2.423, 18.925], [9.48, 6.825, 15.829], [1.432, 4.28, 24.665], [7.078, 9.747, 15.709], [9.449, 6.03, 22.901], [6.968, 6.366, 17.198], [8.029, 0.732, 20.765], [4.874, 0.661, 17.276], [5.966, 9.408, 14.517], [9.555, 8.488, 14.921], [4.466, 9.353, 15.258], [3.202, 2.365, 18.923], [3.042, 7.669, 17.104], [7.974, 7.42, 20.301], [0.3, 7.208, 17.316], [6.118, 0.009, 13.182], [8.999, 10.325, 15.257], [9.331, 4.196, 19.922], [2.917, 1.929, 14.845], [4.402, 0.768, 19.422], [7.684, 5.744, 15.772], [6.736, 5.374, 18.599], [5.585, 2.261, 16.879], [8.675, 2.678, 19.238], [3.072, 8.12, 21.136], [4.437, 6.038, 19.739], [2.378, 4.935, 13.766], [1.944, 6.573, 17.73], [2.59, 5.04, 17.777], [1.913, 3.205, 15.518], [4.508, 2.162, 15.209]]}, "structure_after_r2SCAN": {"cell_angstrom": [10.5, 10.5, 30.0], "elements": "O O Si O O Si O Si Si O O O Si O O O O O O O O O O Si O O O O O Si Si O Si Si O O O O Si O O O O Si Si O Si Si Si O O Si Si O Si O O O Si O O O Si O Si O O Si O O O Si O O Hf O O O Hf O Hf O O O O O O Hf O O Hf O O O O O Hf O Hf O Hf O Hf O Hf Hf O Hf Hf Hf O Hf O O Hf O O Hf O Hf O Hf O O O O O O O O Hf Hf O Hf O O O O Hf O Hf O O O V O O V O O O O O O O Sc V V Sc O O V O O O O V O O O", "tags": "10111001000001111011110001100110010111100010001010000010110100100001101012122121121112211211112112221122221222212121212211221221111211122221121211111111111111111111111111", "positions_angstrom": [[6.558, 7.19, 11.305], [4.267, 9.809, 8.891], [2.025, 1.028, 11.956], [0.023, 3.419, 13.739], [0.591, 1.77, 11.761], [1.011, 0.326, 6.844], [6.202, 9.382, 6.971], [7.586, 0.248, 12.198], [4.406, 6.244, 7.313], [1.91, 1.123, 5.742], [3.037, 5.492, 7.703], [6.726, 3.792, 5.283], [10.164, 8.204, 6.731], [1.16, 6.441, 9.974], [8.796, 0.592, 13.179], [2.037, 10.011, 12.584], [8.762, 3.211, 11.669], [7.624, 4.59, 7.701], [2.355, 8.833, 10.337], [6.309, 7.961, 13.804], [2.823, 1.895, 13.104], [2.701, 0.888, 10.469], [8.337, 10.475, 7.961], [10.288, 6.881, 9.273], [7.386, 8.302, 9.01], [1.835, 3.892, 9.4], [7.932, 9.392, 11.365], [5.408, 3.419, 7.565], [9.9, 5.67, 8.267], [2.745, 8.697, 11.913], [5.476, 7.472, 12.487], [10.489, 1.35, 7.549], [3.357, 1.663, 6.269], [1.602, 4.995, 10.529], [8.288, 2.269, 6.63], [0.443, 4.452, 11.477], [2.977, 5.168, 11.34], [10.37, 0.553, 16.399], [7.763, 8.008, 10.55], [9.252, 4.658, 5.779], [2.946, 2.609, 7.55], [0.332, 9.541, 6.118], [4.381, 8.617, 12.043], [2.288, 4.052, 7.879], [7.985, 3.82, 6.311], [8.599, 2.178, 9.265], [7.745, 2.676, 10.53], [4.647, 9.438, 7.35], [2.772, 10.118, 9.432], [0.233, 6.815, 6.096], [1.908, 10.267, 8.068], [6.268, 4.406, 8.554], [8.918, 1.454, 7.868], [4.84, 5.424, 5.947], [1.035, 4.322, 14.641], [10.433, 8.205, 8.345], [2.222, 7.348, 12.635], [6.638, 3.77, 10.003], [7.622, 9.087, 7.625], [9.151, 7.15, 10.427], [4.16, 0.255, 6.497], [5.475, 5.844, 8.521], [10.298, 3.146, 12.161], [4.175, 7.852, 7.103], [10.364, 5.351, 6.735], [8.543, 8.26, 6.572], [1.026, 4.237, 6.878], [3.029, 5.929, 12.763], [4.61, 6.193, 12.995], [4.233, 2.712, 5.353], [7.048, 1.377, 11.164], [5.255, 3.833, 5.968], [0.175, 5.394, 15.436], [6.615, 1.305, 24.709], [1.738, 2.895, 20.511], [6.618, 4.804, 24.719], [1.364, 1.303, 24.71], [0.632, 2.293, 18.757], [2.659, 10.045, 24.341], [0.112, 4.402, 20.97], [6.378, 6.586, 20.62], [9.385, 3.052, 22.95], [5.53, 1.382, 21.114], [0.216, 1.271, 21.1], [7.067, 2.766, 16.448], [9.056, 8.304, 24.762], [6.663, 6.551, 22.758], [9.474, 1.199, 19.547], [2.94, 10.398, 18.596], [6.66, 10.054, 22.752], [4.259, 4.586, 19.06], [8.479, 9.992, 19.156], [1.538, 7.392, 19.45], [5.63, 8.336, 21.224], [6.664, 3.061, 22.756], [2.662, 0.76, 15.855], [2.729, 6.72, 20.962], [1.412, 6.549, 22.758], [2.662, 3.048, 24.343], [6.616, 8.306, 24.711], [9.679, 8.28, 19.266], [0.44, 10.11, 18.929], [7.911, 10.051, 24.336], [4.132, 10.047, 22.95], [-0.002, 1.302, 23.236], [7.912, 3.05, 24.34], [5.58, 9.991, 19.108], [7.912, 6.551, 24.343], [2.66, 6.546, 24.345], [-0.003, 8.301, 23.237], [3.805, 8.298, 24.768], [1.378, 0.882, 17.532], [3.81, 4.797, 24.77], [7.97, 4.987, 20.992], [5.246, 8.299, 23.24], [0.047, 8.593, 21.072], [4.134, 6.549, 22.957], [1.723, 9.964, 20.665], [1.363, 8.298, 24.713], [0.0, 4.802, 23.24], [5.487, 4.63, 21.027], [6.908, 9.848, 20.57], [9.056, 1.299, 24.761], [9.383, 10.053, 22.944], [4.911, 4.391, 17.124], [3.804, 1.293, 24.763], [1.414, 3.058, 22.756], [2.777, 1.211, 20.89], [8.372, 7.783, 17.511], [2.728, 4.681, 20.668], [4.512, 9.63, 17.411], [5.251, 4.801, 23.244], [9.6, 6.055, 19.061], [6.853, 2.962, 20.674], [5.708, 7.953, 17.054], [4.136, 3.051, 22.956], [1.41, 10.05, 22.754], [9.06, 4.8, 24.764], [5.246, 1.299, 23.238], [5.732, 2.95, 18.984], [9.482, 6.916, 15.867], [1.367, 4.801, 24.718], [7.391, 9.94, 15.544], [9.384, 6.552, 22.954], [6.944, 6.834, 17.269], [7.97, 1.238, 20.868], [4.901, 1.166, 17.34], [6.129, 9.555, 14.53], [9.638, 8.365, 14.669], [4.677, 9.748, 15.321], [3.137, 2.878, 18.972], [3.048, 8.169, 17.182], [7.916, 7.924, 20.307], [0.349, 7.549, 17.233], [6.223, 0.059, 13.126], [9.312, 10.273, 14.919], [9.266, 4.693, 19.953], [3.017, 2.076, 14.867], [4.345, 1.28, 19.476], [7.575, 6.075, 15.881], [6.662, 5.863, 18.67], [5.56, 2.79, 16.932], [8.611, 3.16, 19.308], [2.991, 8.621, 21.222], [4.37, 6.547, 19.819], [2.277, 5.039, 13.865], [1.949, 7.061, 17.795], [2.562, 5.515, 17.857], [1.838, 3.208, 15.56], [4.544, 2.585, 15.21]]}, "run_times": ["melt and quench of 2 cells with the learned potential PET-MAD, 64 runs (170 atoms): 3,135 to 6,532 s each on 4 vCPUs (AMD EPYC).", "r²SCAN relaxation, 127 runs (170 atoms): 95 to 1,466 s each on 16 vCPUs (AMD EPYC, Intel Xeon).", "HSE06 single point, 4 runs (170 atoms): 606 to 835 s each on 16 vCPUs (AMD EPYC)."]}